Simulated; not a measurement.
{"material": "amorphous SiO₂/largely crystalline HfO₂ with an oxide layer of 50% In and 50% Mo", "family": "dipole layers between amorphous silica and largely crystalline hafnia", "design": {"dopant": "Mo", "codopant": "In", "share": 50}, "added_cations_1e14_per_cm2": {"In": 3.63, "Mo": 3.63}, "method": "Learned potentials made this structure. NEP89 quenched the two films, and PET-MAD relaxed them, and then, with every mass set to 25 u, melted the middle of the stack at 5000 K, held it at 3200 K for 4.5 ps, cooled it to 1400 K in 9 ps and then to 100 K, and relaxed it. r²SCAN at 500 eV (PAW, Γ point, dipole correction) then relaxed it for up to 12 steps, towards 0.12 eV/Å. Atoms tagged 0 stayed where the potentials put them, and those tagged 2 moved as one body. The undoped stacks' and crystalline oxides' values were calculated beforehand in the DFT code, with the same PAW files. A threshold shift is the vacuum step of a blank, which is the same stack with a layer of HfO₂, less this stack's.", "check_against_measurements": "This method missed its check: for six elements, differences between mean shifts were 0.32 V off, where 0.25 was allowed and predicting no change gives 0.44. That supports a large change's direction, and not its size. The other quantities are unchecked. No measured shift was compared for In. No measured shift was compared for Mo.", "limits": "There is no silicon channel, gate metal or fixed charge, and the layer was put at the interface by hand. The potentials have no explicit long-range electrostatics. PET-MAD's energies favour large dipoles more than r²SCAN's do, so it probably exaggerates differences between layers. The slab's free faces can set its gap. The melt's height is fixed by an assumed volume for each oxide, which the added thickness mostly repeats.", "note": "This is one small glass. Its step scatters from glass to glass by 0.6 to 1.2 V, depending on the layer, so only the mean of many is a prediction. A state's shares are as the DFT code divides it among the atoms, and another division would give other shares.", "zero_of_the_shifts": "The blank only adds HfO₂ to HfO₂, which should shift nothing, yet its vacuum step lies 0.26 ± 0.05 V from that of the stack with no layer, for an unknown cause. So the zero of these shifts is unsure by about that much, and those from the blank were mostly more negative than the measured ones. This layer's mean shift is negative from the blank and positive from the stack with no layer, so the calculation doesn't show which way it moves a threshold.", "threshold_shift_of_all_cells_V": {"mean": -0.236, "standard_error": 0.079, "cells": 126, "mean_from_the_stack_with_no_layer": 0.022}, "r2SCAN": {"vacuum_step_hafnia_less_silica_eV": -2.012, "slab_gap_eV": 2.269, "highest_filled_state_shares": {"O": 0.95, "Si": 0.03, "Hf": 0.01, "Mo": 0.0, "In": 0.01}, "lowest_empty_state_shares": {"O": 0.39, "Si": 0.0, "Hf": 0.05, "Mo": 0.57, "In": 0.0}, "threshold_shift_V": 0.404, "largest_force_left_eV_per_angstrom": 0.114, "dopants": {"In": {"effective_coordination_number": 4.96, "oxygen_bond_angstrom": 2.121, "share_of_its_oxygens_on_Si": 0.11, "share_of_its_oxygens_on_Hf": 0.72}, "Mo": {"effective_coordination_number": 4.6, "oxygen_bond_angstrom": 1.825, "share_of_its_oxygens_on_Si": 0.2, "share_of_its_oxygens_on_Hf": 0.55}}, "Si_O_Si_bridges": 44, "oxygens_on_one_Si": 8, "O_O_bonds": 0}, "structure_from_the_learned_potentials": {"cell_angstrom": [10.5, 10.5, 30.0], "elements": "O O O Si O Si O Si O O O Si Si O Si O Si O O Si O O O Si Si O O O Si Si O Si O Si O Si O Si O Si O O Si O Si O O O O Si O O O O O O O O O O Si O Si O Si O O O O O Si O Hf Hf O Hf O O O O O O Hf O Hf Hf O Hf O Hf O O O O O Hf Hf Hf O O Hf O Hf O O O O Hf Hf O O O Hf O O O Hf O O Hf O O O Hf O O O O O O Hf O Hf O O O Hf O O Hf O O Hf O Mo Mo O O O O In O Mo O O In O In O O In Mo O O O O O O O O", "tags": "11101001101000111110100100000011100101010110010010110101001111001000111022211212212212111122111211121212112121212212112221222121211121221212122111111111111111111111111111", "positions_angstrom": [[2.787, 5.511, 10.088], [3.049, 0.737, 12.049], [4.385, 0.36, 9.914], [3.048, 6.274, 8.633], [5.78, 6.422, 10.381], [3.704, 4.766, 6.167], [3.866, 1.414, 7.678], [4.174, 1.438, 11.133], [1.796, 9.188, 15.839], [5.513, 8.206, 5.553], [7.145, 5.51, 12.37], [8.765, 9.824, 6.486], [5.03, 0.634, 8.495], [2.208, 0.648, 5.729], [2.124, 9.869, 11.935], [5.714, 1.546, 11.692], [5.734, 7.482, 9.161], [7.862, 10.089, 11.478], [8.774, 1.882, 9.899], [8.962, 6.721, 6.677], [6.565, 6.037, 19.092], [8.94, 5.704, 7.956], [10.147, 10.12, 5.641], [5.65, 5.981, 11.936], [7.987, 1.631, 8.472], [7.657, 6.452, 5.706], [0.04, 3.918, 9.114], [5.44, 9.821, 7.603], [5.764, 9.775, 5.996], [8.961, 4.293, 8.753], [3.166, 8.677, 12.377], [6.674, 0.359, 12.315], [0.655, 1.194, 9.346], [3.611, 1.467, 6.078], [2.461, 5.691, 5.564], [4.584, 8.618, 13.148], [8.666, 0.412, 7.675], [8.377, 1.778, 14.588], [1.766, 6.825, 7.811], [0.579, 10.06, 9.297], [6.324, 6.992, 7.75], [8.275, 4.739, 10.169], [3.186, 4.394, 11.222], [6.371, 1.542, 8.545], [6.106, 6.777, 6.145], [7.293, 1.06, 13.636], [8.414, 3.063, 7.823], [5.112, 5.533, 5.742], [1.652, 9.539, 10.397], [1.471, 6.856, 6.202], [6.837, 8.627, 9.634], [9.619, 9.36, 9.692], [4.819, 0.511, 5.401], [4.521, 4.842, 12.033], [8.879, 8.308, 7.082], [3.582, 2.895, 10.675], [3.632, 4.993, 7.788], [3.628, 3.132, 5.755], [5.21, 7.149, 12.943], [0.242, 2.643, 11.52], [8.261, 8.84, 10.478], [5.639, 9.675, 12.596], [1.202, 9.896, 6.148], [1.726, 8.403, 5.668], [8.469, 5.735, 11.452], [1.096, 9.805, 7.752], [4.09, 7.516, 8.831], [7.354, 10.024, 5.669], [9.317, 2.749, 13.67], [1.965, 4.304, 12.334], [10.355, 2.433, 9.986], [10.402, 6.494, 5.935], [4.048, 9.498, 24.165], [9.305, 9.493, 24.177], [5.195, 0.744, 24.599], [5.615, 7.827, 18.944], [4.133, 4.248, 20.734], [0.269, 2.492, 22.781], [7.827, 2.713, 15.784], [5.52, 5.996, 22.78], [5.191, 4.247, 24.594], [6.827, 7.824, 20.919], [4.044, 5.994, 24.164], [8.051, 2.493, 22.594], [3.488, 8.462, 16.256], [1.386, 0.744, 23.063], [1.34, 5.882, 18.999], [2.798, 5.929, 20.454], [1.58, 0.883, 20.842], [0.192, 4.176, 19.287], [0.272, 9.494, 22.782], [8.046, 5.996, 22.593], [4.359, 9.426, 17.971], [9.827, 2.214, 19.555], [1.769, 2.698, 18.779], [1.381, 7.743, 23.059], [1.312, 2.95, 16.191], [2.998, 2.486, 20.401], [0.777, 1.134, 16.903], [2.755, 0.749, 24.538], [0.646, 0.796, 18.851], [10.448, 7.739, 24.592], [5.593, 4.239, 19.292], [5.19, 7.745, 24.596], [6.814, 4.225, 20.961], [7.297, 0.788, 20.863], [8.009, 0.745, 24.556], [8.173, 6.0, 20.42], [4.045, 2.494, 24.167], [6.982, 9.252, 18.758], [2.794, 5.991, 22.576], [7.312, 3.185, 18.704], [1.382, 4.242, 23.06], [2.8, 9.505, 22.577], [9.362, 10.205, 18.851], [5.526, 9.497, 22.785], [8.161, 2.622, 20.513], [4.993, 7.135, 17.173], [2.751, 4.246, 24.533], [9.303, 2.49, 24.177], [0.266, 5.992, 22.777], [10.208, 3.718, 17.188], [8.006, 7.745, 24.55], [6.636, 4.245, 23.076], [10.448, 4.241, 24.595], [3.124, 3.906, 16.349], [2.798, 2.492, 22.576], [1.6, 4.168, 20.918], [2.752, 7.746, 24.528], [9.292, 7.723, 20.286], [8.087, 9.42, 20.416], [9.07, 5.397, 18.648], [9.3, 5.991, 24.176], [8.25, 5.718, 15.805], [8.005, 4.244, 24.55], [8.055, 9.502, 22.594], [8.205, 4.166, 17.08], [10.452, 0.742, 24.597], [3.844, 5.321, 18.574], [6.64, 0.746, 23.08], [1.603, 7.639, 20.96], [5.525, 2.495, 22.786], [6.635, 7.746, 23.077], [9.374, 4.353, 20.859], [8.975, 7.382, 15.77], [0.301, 3.782, 13.097], [7.688, 8.594, 16.066], [0.855, 9.983, 12.881], [6.276, 0.885, 17.3], [9.145, 0.531, 15.375], [2.864, 9.391, 20.465], [4.569, 2.551, 18.84], [4.132, 5.335, 16.791], [4.483, 8.945, 14.719], [5.777, 4.585, 16.903], [0.74, 0.082, 14.812], [8.617, 7.335, 11.089], [0.408, 7.751, 19.022], [1.553, 9.453, 18.836], [4.049, 7.598, 20.149], [8.099, 10.327, 17.146], [4.654, 0.817, 17.996], [1.228, 2.128, 14.405], [0.654, 4.47, 14.695], [3.135, 6.464, 15.769], [9.762, 5.134, 12.324], [3.551, 1.161, 16.754], [9.702, 7.704, 14.28], [3.976, 0.574, 19.894], [10.159, 7.641, 17.068]]}, "structure_after_r2SCAN": {"cell_angstrom": [10.5, 10.5, 30.0], "elements": "O O O Si O Si O Si O O O Si Si O Si O Si O O Si O O O Si Si O O O Si Si O Si O Si O Si O Si O Si O O Si O Si O O O O Si O O O O O O O O O O Si O Si O Si O O O O O Si O Hf Hf O Hf O O O O O O Hf O Hf Hf O Hf O Hf O O O O O Hf Hf Hf O O Hf O Hf O O O O Hf Hf O O O Hf O O O Hf O O Hf O O O Hf O O O O O O Hf O Hf O O O Hf O O Hf O O Hf O Mo Mo O O O O In O Mo O O In O In O O In Mo O O O O O O O O", "tags": "11101001101000111110100100000011100101010110010010110101001111001000111022211212212212111122111211121212112121212212112221222121211121221212122111111111111111111111111111", "positions_angstrom": [[2.775, 5.535, 10.089], [3.048, 0.752, 12.031], [4.342, 0.365, 9.892], [3.048, 6.274, 8.633], [5.781, 6.465, 10.39], [3.704, 4.766, 6.167], [3.866, 1.414, 7.678], [4.139, 1.469, 11.086], [1.649, 9.296, 15.664], [5.513, 8.206, 5.553], [7.139, 5.542, 12.366], [8.765, 9.824, 6.486], [5.03, 0.634, 8.495], [2.208, 0.648, 5.729], [2.112, 9.893, 11.878], [5.697, 1.602, 11.577], [5.731, 7.501, 9.149], [7.891, 10.14, 11.395], [8.775, 1.887, 9.901], [8.962, 6.721, 6.677], [6.312, 6.279, 18.817], [8.94, 5.704, 7.956], [10.147, 10.12, 5.641], [5.647, 6.023, 11.938], [7.987, 1.631, 8.472], [7.657, 6.452, 5.706], [0.04, 3.918, 9.114], [5.44, 9.821, 7.603], [5.764, 9.775, 5.996], [8.961, 4.293, 8.753], [3.13, 8.671, 12.293], [6.644, 0.386, 12.157], [0.652, 1.2, 9.323], [3.611, 1.467, 6.078], [2.461, 5.691, 5.564], [4.579, 8.688, 12.997], [8.666, 0.412, 7.675], [8.239, 1.885, 14.395], [1.766, 6.825, 7.811], [0.579, 10.068, 9.275], [6.324, 6.992, 7.75], [8.242, 4.738, 10.152], [3.18, 4.43, 11.22], [6.371, 1.542, 8.545], [6.106, 6.777, 6.145], [7.16, 1.074, 13.522], [8.414, 3.063, 7.823], [5.112, 5.533, 5.742], [1.671, 9.553, 10.346], [1.471, 6.856, 6.202], [6.838, 8.651, 9.599], [9.634, 9.354, 9.66], [4.819, 0.511, 5.401], [4.513, 4.884, 12.034], [8.879, 8.308, 7.082], [3.545, 2.932, 10.667], [3.632, 4.993, 7.788], [3.628, 3.132, 5.755], [5.214, 7.202, 12.954], [0.279, 2.67, 11.482], [8.267, 8.853, 10.429], [5.621, 9.661, 12.293], [1.202, 9.896, 6.148], [1.726, 8.403, 5.668], [8.447, 5.752, 11.414], [1.096, 9.805, 7.752], [4.09, 7.516, 8.831], [7.354, 10.024, 5.669], [9.198, 2.826, 13.511], [1.965, 4.365, 12.336], [10.358, 2.435, 9.962], [10.402, 6.494, 5.935], [3.79, 9.742, 23.865], [9.047, 9.737, 23.877], [4.937, 0.989, 24.299], [5.365, 8.07, 18.706], [3.879, 4.49, 20.443], [0.011, 2.737, 22.48], [7.642, 2.824, 15.572], [5.263, 6.241, 22.48], [4.933, 4.492, 24.294], [6.557, 8.079, 20.628], [3.786, 6.239, 23.864], [7.793, 2.738, 22.294], [3.382, 8.628, 15.943], [1.128, 0.989, 22.762], [1.081, 6.108, 18.68], [2.544, 6.152, 20.134], [1.325, 1.142, 20.558], [-0.078, 4.408, 19.0], [0.014, 9.739, 22.482], [7.788, 6.241, 22.293], [4.1, 9.663, 17.688], [9.579, 2.442, 19.323], [1.526, 2.935, 18.457], [1.123, 7.988, 22.758], [1.144, 3.135, 16.044], [2.744, 2.73, 20.099], [0.563, 1.282, 16.669], [2.497, 0.994, 24.237], [0.366, 1.008, 18.6], [10.19, 7.984, 24.292], [5.336, 4.482, 18.992], [4.933, 7.99, 24.295], [6.549, 4.462, 20.667], [7.023, 1.026, 20.581], [7.751, 0.99, 24.255], [7.922, 6.236, 20.119], [3.788, 2.739, 23.867], [6.718, 9.497, 18.484], [2.536, 6.236, 22.275], [7.069, 3.434, 18.417], [1.124, 4.487, 22.76], [2.542, 9.75, 22.277], [9.084, 10.443, 18.593], [5.268, 9.742, 22.485], [7.892, 2.854, 20.219], [4.755, 7.34, 16.958], [2.494, 4.49, 24.233], [9.045, 2.735, 23.876], [0.008, 6.236, 22.476], [9.961, 3.864, 16.966], [7.748, 7.99, 24.25], [6.378, 4.49, 22.776], [10.19, 4.486, 24.294], [2.922, 4.139, 16.137], [2.541, 2.737, 22.276], [1.344, 4.402, 20.61], [2.494, 7.991, 24.227], [9.029, 7.959, 19.994], [7.837, 9.662, 20.131], [8.824, 5.642, 18.348], [9.042, 6.235, 23.876], [8.046, 5.91, 15.503], [7.747, 4.488, 24.25], [7.797, 9.747, 22.294], [7.977, 4.357, 16.775], [10.194, 0.986, 24.297], [3.598, 5.555, 18.259], [6.383, 0.99, 22.779], [1.337, 7.854, 20.658], [5.267, 2.74, 22.486], [6.378, 7.99, 22.777], [9.106, 4.595, 20.568], [8.645, 7.624, 15.475], [0.297, 3.809, 13.034], [7.31, 8.778, 15.791], [0.819, 10.044, 12.786], [6.001, 1.106, 17.015], [8.996, 0.644, 15.204], [2.6, 9.612, 20.17], [4.328, 2.772, 18.57], [3.973, 5.552, 16.452], [4.464, 9.238, 14.511], [5.607, 4.796, 16.596], [0.582, 0.211, 14.672], [8.598, 7.349, 11.048], [0.131, 7.964, 18.694], [1.253, 9.681, 18.592], [3.79, 7.836, 19.883], [7.81, 10.509, 16.863], [4.377, 1.054, 17.695], [1.124, 2.269, 14.235], [0.528, 4.615, 14.626], [3.143, 6.647, 15.284], [9.757, 5.162, 12.248], [3.286, 1.452, 16.453], [9.362, 8.007, 13.995], [3.687, 0.806, 19.591], [9.811, 7.967, 16.772]]}, "run_times": ["melt and quench of 2 cells with the learned potential PET-MAD, 64 runs (170 atoms): 1,964 to 9,350 s each on 4 vCPUs (AMD EPYC, Intel Xeon).", "r²SCAN relaxation, 128 runs (170 atoms): 116 to 1,309 s each on 16 vCPUs (AMD EPYC, Intel Xeon).", "HSE06 single point, 4 runs (170 atoms): 805 to 995 s each on 16 vCPUs (Intel Xeon)."]}